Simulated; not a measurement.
{"formula": "LaHfAs2", "space_group": "R-3m", "property": "electric field gradients and quadrupole couplings", "method": {"name": "r²SCAN", "program": "dft", "known_error": "In our tests on 74 crystals, 83 quadrupole couplings of various elements lay typically 10% from the measured ones, and within 25% four times in five, though small ones can be far off."}, "notes": ["The gradients are for atoms at rest. Vzz is the tensor's principal value of largest size. A coupling is the size of eQVzz/h, for the isotope's tabulated quadrupole moment Q (Stone, IAEA, INDC(NDS)-0833, 2021).", "Spin–orbit coupling is left out, which can move the gradients at and beside Hf. In our tests it moved some heavy elements' by next to nothing, and Bi's in Bi₂Se₃ by over half."], "caution": "Some of these results are doubtful; see the notes after them.", "values": {"sites": {"La": {"Vzz_1e21_V_per_m2": -0.41, "asymmetry": 0.0, "isotope": "139La", "quadrupole_coupling_size_MHz": 2.06, "highest_NQR_line_MHz": 0.442}, "Hf": {"Vzz_1e21_V_per_m2": -3.91, "asymmetry": 0.0, "isotope": "177Hf", "quadrupole_coupling_size_MHz": 318, "highest_NQR_line_MHz": 68.2}, "As": {"Vzz_1e21_V_per_m2": -0.95, "asymmetry": 0.0, "Vzz_axis": "along c", "isotope": "75As", "quadrupole_coupling_size_MHz": 7.15, "highest_NQR_line_MHz": 3.58}}}, "structure": {"cell": {"a": 4.041, "c": 20.308}, "sites": [["La", "3a", 0, 0, 0], ["Hf", "3b", 0, 0, 0.5], ["As", "6c", 0, 0, 0.2388]], "relaxed_in": "r²SCAN", "starting_structure": "a calculated one from the Alexandria database"}, "ground_state": {"method": "r²SCAN", "program": "dft", "energy_above_hull_meV_per_atom": 20, "magnetic_order": "none"}, "notes_on_the_results": {"notes": ["By Löwdin's projections, As's p orbital along the axis of Vzz holds 1.30 electrons, and the two across it 1.31 each on average. These counts move charge from anions to cations, so they compare only between sites with like neighbours, and to about 0.03 electron. In our tests an imbalance of under 0.2 electron followed the gradient poorly.", "At La and Hf, a coarser mesh of k-points may change the gradient by up to a quarter, or by 0.04 × 10²¹ V/m² where it is small."]}, "run_times": {"this_property": ["r²SCAN single point with electric field gradients (4 atoms, 10,976 k-points): 32 s on 16 vCPUs (Intel Xeon).", "r²SCAN single point with electric field gradients (4 atoms, 4,000 k-points): 47 s on 4 vCPUs (Intel Xeon).", "r²SCAN single point (4 atoms, 2,704 k-points): 47 s on 4 vCPUs (Intel Xeon).", "Together these used 15 vCPU-minutes."]}}